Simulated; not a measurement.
{"step": "cyclo[C(C(CH2)(CH3))CH(O)CHC(CH2)CHCH]* → cyclo[C(C(CH2)2)CH(O)CHC(CH2)CHCH]* + H*", "face": "Ru(0001)", "about": "Part of a network of reactions for the thermal atomic layer deposition of Ru on itself. The slab was cut from the crystal at rev-vdW-DF2's lattice (a = 2.711, c = 4.276 Å), and is 6.4 Å thick, with its lowest 50% of atoms held. In rev-vdW-DF2's tests of this slab with Cl, CO and an adatom, a finer k-mesh than the energies' moved an energy of adsorption by up to 0.01 eV (0.5%), a wider cell (where the site was the same) by 0.01 eV (0.6%), and more held layers by 0.07 eV (3.3%), where the percentages are of those energies' mean size.", "method": "Plane-wave PAW DFT in our DFT code. rev-vdW-DF2 made the structures and vibrations, from starts that learned potentials proposed, and r²SCAN+rVV10, optB88-vdW and RPBE are single points on those structures. optB88-vdW is close kin to rev-vdW-DF2, so their agreement shows little, and RPBE has no dispersion, so it binds large fragments too weakly. A star marks what is adsorbed. Each fragment is alone in its cell on a clean face, where a film that grows is crowded and rough. Energies are electronic, with no zero-point energy unless they say so. The slab is Ru100, with its lowest 50 atoms held, in a cell of 1.59 nm² by 25 Å, with a dipole correction. Its k-mesh is 2×2 shifted for structures and 3×3 shifted for energies, which are extrapolated from a Gaussian smearing of 0.2 eV. Each energy had a search for lower electronic states. rev-vdW-DF2's also tested for a magnet, and the other methods have spin only where it found one. Wavenumbers are with the slab held still, so by the reduced mass the stretch of a bond to one of its atoms is too low, by up to about half where that atom is much the lighter. Reactants and products are each at their lowest found, and apart, from runs that aren't among those timed here. Atoms count as bonded within 1.22 times the sum of their covalent radii plus 0.1 Å, and hollows of different stacking aren't told apart.", "search": "The learned potential PET-MAD began 18 scans and 40 guesses with the bonds half made, and refined the lowest, which it also tried at 24 other places. Another learned potential climbed from 32 copies of the lowest tops. DFT tried 1 of the lowest paths, and a lower one may exist. Moves between sites and conformers are taken to be faster than the step. One calculator jumped between all these structures, which is the likely cause of any warning on its trajectory's energy.", "known_errors": ["Against 15 barriers of small molecules on Ru, Rh, Ir and NiAl, derived from measurements (three are those of functionals that match molecular beams, one of them RPBE), the mean absolute error was 0.41 eV (46% of the mean size) in rev-vdW-DF2, 0.50 (55%) in r²SCAN+rVV10, 0.35 (39%) in optB88-vdW and 0.16 (18%) in RPBE. On average rev-vdW-DF2 put the 7 from the gas 0.56 eV (77%) too low, the 5 splittings on the surface 0.29 eV (31%) too low and the 3 recombinations 0.28 eV (22%) too high. In rev-vdW-DF2, 29 differences between them of over 0.2 eV (0.87 on average) were 58% off, and 86% had the right sign. So rev-vdW-DF2 missed our pass mark (0.2 eV and 25%, with differences under 50% off and 85% right in sign). RPBE met it. Trends between faces are barely tested. No measured case had a halogen, a precursor or a large ligand, or was on Mo or a silicide.", "A random 162 steps were searched again on PET-MAD alone, about three times as hard and from another seed. In rev-vdW-DF2 its top was over 0.1 eV lower (about 14% of a typical barrier) in 24, and that much higher in 11. Only 10 of the lower ones were converged saddles that lead to the products, and those were at most 0.5 eV lower.", "As a test of the program alone, VASP made r²SCAN+rVV10 single points on the same structures for 1099 steps of smaller fragments without spin. Its barriers differed from our DFT code's by a mean 0.004 eV (0.6% of their mean size), and by at most 0.03."], "outcome": "The top is a saddle that was converged on DFT's forces, with a negative curvature along its mode. DFT relaxations from its two sides gave the structures before and after it. Those could stop at 0.05 eV/Å, so either may be a shelf and no true minimum.", "top_above_the_reactants_eV": {"rev-vdW-DF2": 0.09, "r²SCAN+rVV10": 0.09, "optB88-vdW": 0.16, "RPBE": 0.17, "range": "0.08 eV, 63% of their mean size (0.07 eV without RPBE)"}, "reaction_energy_eV": {"rev-vdW-DF2": -0.66, "r²SCAN+rVV10": -0.71, "optB88-vdW": -0.6, "RPBE": -0.56, "range": "0.15 eV, 24% of their mean size (0.11 eV without RPBE)", "signs": "agree"}, "rates": {"about": "By transition-state theory, at kT/h over the highest in free energy of the top and the two sides, with no tunnelling, diffusion or count of equivalent paths. Where two fragments meet, a constant is per site, and is to be multiplied by both coverages. The adsorbate's atoms vibrate harmonically on a rigid slab, with imaginary modes and those under 50 cm⁻¹ raised to that, which understates the entropy of what is loosely bound.", "°C": [200, 300, 400], "forward": {"rev-vdW-DF2_zero_point_change_to_the_top_eV": -0.12, "rev-vdW-DF2_prefactor_over_the_top_at_300_°C_per_s": "5.5e+12", "log10_rate_constant_per_s": {"rev-vdW-DF2": [13.0, 13.1, 13.1], "r²SCAN+rVV10": [13.0, 13.0, 13.0], "optB88-vdW": [12.3, 12.4, 12.5], "RPBE": [12.2, 12.3, 12.5], "range": [0.8, 0.8, 0.6], "range_without_RPBE": [0.7, 0.7, 0.6]}}, "backward": {"rev-vdW-DF2_zero_point_change_to_the_top_eV": -0.02, "rev-vdW-DF2_prefactor_over_the_top_at_300_°C_per_s": "1.6e+13", "log10_rate_constant_per_s": {"rev-vdW-DF2": [5.2, 6.7, 7.7], "r²SCAN+rVV10": [4.7, 6.3, 7.3], "optB88-vdW": [5.2, 6.6, 7.6], "RPBE": [5.6, 7.0, 7.9], "range": [0.9, 0.7, 0.6], "range_without_RPBE": [0.5, 0.4, 0.4]}}}, "in_rev-vdW-DF2": {"apart": {"cyclo[C(C(CH2)(CH3))CH(O)CHC(CH2)CHCH]*": "C to 1 Ru (×7); H to 1 Ru; O to 1 Ru", "cyclo[C(C(CH2)2)CH(O)CHC(CH2)CHCH]*": "C to 1 Ru (×7); O to 1 Ru", "H*": "H to 3 Ru"}, "along_the_path": {"before": {"eV_against_the_top_on_the_structures_mesh": -0.11, "parting_C14–H16_Å": 1.16, "bonded": "C to 1 Ru (×7); H to 1 Ru; O to 1 Ru"}, "top": {"eV_against_the_top_on_the_structures_mesh": 0.0, "parting_C14–H16_Å": 1.45, "bonded": "C to 1 Ru (×7); H to 1 Ru; O to 1 Ru"}, "after": {"eV_against_the_top_on_the_structures_mesh": -0.52, "parting_C14–H16_Å": 2.32, "bonded": "C to 1 Ru (×7); H to 3 Ru; O to 1 Ru"}}, "at_the_top": {"bonds_to_the_slab_Å": {"C1–Ru(s)": [2.18], "C5–Ru(s)": [2.16], "C7–Ru(s)": [2.43], "C9–Ru(s)": [2.13], "C11–Ru(s)": [2.16], "C14–Ru(s)": [2.31], "H16–Ru(s)": [1.71], "O20–Ru(s)": [1.99], "C21–Ru(s)": [2.15]}, "own_bonds_Å": {"C1–C4": 1.45, "C4–C5": 1.45, "C5–C7": 1.45, "C7–C9": 1.45, "C9–C10": 1.48, "C10–C11": 1.46, "C10–C14": 1.47, "C9–C18": 1.54, "C18–O20": 1.41, "C4–C21": 1.45, "C18–C21": 1.53}, "bader_charge_e": -1.13, "bader_charges_e": {"C1": -0.15, "C4": -0.06, "C5": -0.12, "C7": -0.13, "C9": -0.11, "C10": -0.06, "C11": -0.15, "C14": -0.12, "C18": 0.55, "O20": -0.97, "C21": -0.14}, "work_function_eV": {"clean": 5.29, "with_it": 4.51}, "d_band_centre_of_the_bonded_atoms_when_clean_eV": -1.46, "largest_move_of_a_slab_atom_Å": 0.09, "wavenumbers_cm-1": "822i 109 117 126 239 265 289 321 325 338 349 364 396 424 433 462 469 491 507 534 598 614 636 649 665 675 755 764 842 853 862 898 917 923 938 960 979 1017 1043 1071 1107 1125 1160 1183 1220 1243 1254 1278 1304 1344 1374 1388 1392 1418 1435 1713 2789 2925 2976 2986 2990 2991 3050 3052 3053 3066", "structure_Å": "C1 0.00 0.00 2.22; H2 -0.86 -0.54 2.64; H3 0.10 1.01 2.63; C4 1.24 -0.76 2.16; C5 2.51 -0.07 2.15; H6 2.57 0.91 2.62; C7 3.74 -0.84 2.04; H8 4.66 -0.28 2.25; C9 3.78 -2.29 2.10; C10 5.08 -2.98 2.14; C11 6.34 -2.24 2.17; H12 7.18 -2.81 2.59; H13 6.31 -1.23 2.59; C14 5.15 -4.43 2.40; H15 4.27 -4.85 2.88; H16 5.14 -5.52 1.46; H17 6.09 -4.72 2.88; C18 2.49 -3.00 2.54; H19 2.51 -3.11 3.65; O20 2.38 -4.31 2.02; C21 1.24 -2.21 2.14; H22 0.33 -2.67 2.53; Ru(s) -0.23 0.21 0.06; Ru(s) 2.50 0.23 0.01; Ru(s) 3.84 -2.12 -0.02; Ru(s) 6.59 -2.12 0.03; Ru(s) 5.22 -4.50 0.09; Ru(s) 2.46 -4.47 0.04; Ru(s) 1.11 -2.15 -0.01"}}, "notes": ["Whatever has over nine atoms other than H is in a wider cell than the rest. Each energy is taken against its own cell's clean slab."], "run_times": ["a search for a fragment's poses with the learned potential PET-MAD (122 atoms): 1,087 s on 16 vCPUs (AMD EPYC).", "a search for a step's saddles with the learned potential PET-MAD (122 atoms): 1,400 s on 16 vCPUs (AMD EPYC).", "rev-vdW-DF2 search for a saddle and its ends in our DFT code, with the learned potential PET-MAD choosing the steps (122 atoms): 981 s on 16 vCPUs (AMD EPYC).", "rev-vdW-DF2 relaxation of a slab in our DFT code (100 atoms): 82 s on 16 vCPUs (AMD EPYC).", "rev-vdW-DF2 single point on a slab in our DFT code, with a search for lower electronic states, 3 runs (100 to 122 atoms): 47 to 1,264 s each on 16 vCPUs (AMD EPYC).", "r²SCAN+rVV10 single point on a slab in our DFT code, with a search for lower electronic states, 2 runs (100 to 122 atoms): 266 to 656 s each on 16 vCPUs (AMD EPYC).", "optB88-vdW single point on a slab in our DFT code, with a search for lower electronic states, 2 runs (100 to 122 atoms): 78 to 153 s each on 16 vCPUs (AMD EPYC).", "RPBE single point on a slab in our DFT code, with a search for lower electronic states, 2 runs (100 to 122 atoms): 54 to 138 s each on 16 vCPUs (AMD EPYC).", "searches for saddles and their ends with a learned potential, and not DFT (122 atoms): 17 s on one shared H100.", "rev-vdW-DF2 force constants of an adsorbate by finite differences in our DFT code, 4 runs (122 atoms): 1,350 to 1,843 s each on 16 vCPUs (AMD EPYC)."]}